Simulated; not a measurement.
{"formula": "La4As2TeSe", "space_group": "P2/m", "property": "electric field gradients and quadrupole couplings", "method": {"name": "r²SCAN+rVV10", "program": "dft", "known_error": "In our tests on 74 crystals, 83 quadrupole couplings of various elements lay typically 10% from the measured ones, and within 25% four times in five, though small ones can be far off."}, "notes": ["The gradients are for atoms at rest. Vzz is the tensor's principal value of largest size. A coupling is the size of eQVzz/h, for the isotope's tabulated quadrupole moment Q (Stone, IAEA, INDC(NDS)-0833, 2021). A site's number counts its element's sites in the structure's order.", "Spin–orbit coupling is left out, which can move the gradients at and beside Te. In our tests it moved some heavy elements' by next to nothing, and Bi's in Bi₂Se₃ by over half."], "caution": "Some of these results are doubtful; see the notes after them.", "structure": {"cell": {"a": 7.601, "b": 4.385, "c": 7.671, "beta": 109.22}, "sites": [["La", "2m", 0.2633, 0, 0.7698], ["La", "2n", 0.2514, 0.5, 0.2349], ["As", "1a", 0, 0, 0], ["As", "1e", 0.5, 0.5, 0], ["Te", "1f", 0, 0.5, 0.5], ["Se", "1g", 0.5, 0, 0.5]], "relaxed_in": "r²SCAN+rVV10", "starting_structure": "a calculated one from the Alexandria database"}, "values": {"sites": {"La1": {"Vzz_1e21_V_per_m2": 1.86, "asymmetry": 0.13, "isotope": "139La", "quadrupole_coupling_size_MHz": 9.25, "highest_NQR_line_MHz": 1.98}, "La2": {"Vzz_1e21_V_per_m2": -1.97, "asymmetry": 0.24, "isotope": "139La", "quadrupole_coupling_size_MHz": 9.8, "highest_NQR_line_MHz": 2.09}, "As1": {"Vzz_1e21_V_per_m2": 1.03, "asymmetry": 0.18, "Vzz_axis": "at 56° to its shortest bond (to La)", "isotope": "75As", "quadrupole_coupling_size_MHz": 7.72, "highest_NQR_line_MHz": 3.88}, "As2": {"Vzz_1e21_V_per_m2": 1.02, "asymmetry": 0.11, "Vzz_axis": "at 56° to its shortest bond (to La)", "isotope": "75As", "quadrupole_coupling_size_MHz": 7.67, "highest_NQR_line_MHz": 3.84}, "Te": {"Vzz_1e21_V_per_m2": -1.18, "asymmetry": 0.74}, "Se": {"Vzz_1e21_V_per_m2": 0.5, "asymmetry": 0.46}}}, "ground_state": {"method": "r²SCAN+rVV10", "program": "dft", "energy_above_hull_meV_per_atom": 13, "magnetic_order": "none"}, "notes_on_the_results": {"notes": ["By Löwdin's projections, As1's p orbital along the axis of Vzz holds 1.33 electrons, and the two across it 1.32 each on average; As2's p orbital along the axis of Vzz holds 1.32 electrons, and the two across it 1.31 each on average. These counts move charge from anions to cations, so they compare only between sites with like neighbours, and to about 0.03 electron. In our tests an imbalance of under 0.2 electron followed the gradient poorly.", "At La1, La2, Te and Se, a coarser mesh of k-points may change the gradient by up to a quarter, or by 0.04 × 10²¹ V/m² where it is small."]}, "run_times": {"this_property": ["r²SCAN+rVV10 single point with electric field gradients, 2 runs (8 atoms): 24 s (768 k-points) and 40 s (1,760 k-points) on 16 vCPUs (AMD EPYC).", "r²SCAN+rVV10 single point (8 atoms, 384 k-points): 18 s on 16 vCPUs (AMD EPYC).", "Together these used 22 vCPU-minutes."]}}